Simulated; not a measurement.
{"step": "CNH2* → CNH* + H*", "face": "IrAl(110)", "about": "Part of a network of reactions for the thermal atomic layer deposition of IrAl on itself. The slab was cut from the crystal at rev-vdW-DF2's lattice (a = 3.006 Å), and is 6.5 Å thick, with its lowest 50% of atoms held and Al and Ir outermost. In rev-vdW-DF2 it had the lowest surface energy, by only 1 to 3%, of 8 endings of 5 low-index faces that aren't polar, each in its smallest cell, at chemical potentials midway between those of the film's equilibria with its two neighbouring solids. In rev-vdW-DF2's tests of this slab with Cl, CO and an adatom, a finer k-mesh than the energies' moved an energy of adsorption by up to 0.04 eV (2.2%), a wider cell (where the site was the same) by 0.02 eV (1.0%), and more held layers by 0.08 eV (4.1%), where the percentages are of those energies' mean size.", "method": "Plane-wave PAW DFT in our DFT code. rev-vdW-DF2 made the structures and vibrations, from starts that learned potentials proposed, and r²SCAN+rVV10, optB88-vdW and RPBE are single points on those structures. optB88-vdW is close kin to rev-vdW-DF2, so their agreement shows little, and RPBE has no dispersion, so it binds large fragments too weakly. A star marks what is adsorbed. Each fragment is alone in its cell on a clean face, where a film that grows is crowded and rough. Energies are electronic, with no zero-point energy unless they say so. The slab is Al32Ir32, with its lowest 32 atoms held, in a cell of 1.02 nm² by 22.5 Å, with a dipole correction. Its k-mesh is 2×2 shifted for structures and 3×3 for energies, which are extrapolated from a Gaussian smearing of 0.2 eV. Each energy had a search for lower electronic states. rev-vdW-DF2's also tested for a magnet, and the other methods have spin only where it found one. Wavenumbers are with the slab held still, so by the reduced mass the stretch of a bond to one of its atoms is too low, by up to about half where that atom is much the lighter. Reactants and products are each at their lowest found, and apart, from runs that aren't among those timed here. Atoms count as bonded within 1.22 times the sum of their covalent radii plus 0.1 Å, and hollows of different stacking aren't told apart.", "search": "The learned potential PET-MAD began 18 scans and 40 guesses with the bonds half made, and refined the lowest, which it also tried at 24 other places. Another learned potential climbed from 32 copies of the lowest tops. DFT tried 4 of the lowest paths, and a lower one may exist. Moves between sites and conformers are taken to be faster than the step. One calculator jumped between all these structures, which is the likely cause of any warning on its trajectory's energy.", "known_errors": ["Against 15 barriers of small molecules on Ru, Rh, Ir and NiAl, derived from measurements (three are those of functionals that match molecular beams, one of them RPBE), the mean absolute error was 0.41 eV (46% of the mean size) in rev-vdW-DF2, 0.50 (55%) in r²SCAN+rVV10, 0.35 (39%) in optB88-vdW and 0.16 (18%) in RPBE. On average rev-vdW-DF2 put the 7 from the gas 0.56 eV (77%) too low, the 5 splittings on the surface 0.29 eV (31%) too low and the 3 recombinations 0.28 eV (22%) too high. In rev-vdW-DF2, 29 differences between them of over 0.2 eV (0.87 on average) were 58% off, and 86% had the right sign. So rev-vdW-DF2 missed our pass mark (0.2 eV and 25%, with differences under 50% off and 85% right in sign). RPBE met it. Trends between faces are barely tested. No measured case had a halogen, a precursor or a large ligand, or was on Mo or a silicide.", "A random 162 steps were searched again on PET-MAD alone, about three times as hard and from another seed. In rev-vdW-DF2 its top was over 0.1 eV lower (about 14% of a typical barrier) in 24, and that much higher in 11. Only 10 of the lower ones were converged saddles that lead to the products, and those were at most 0.5 eV lower.", "As a test of the program alone, VASP made r²SCAN+rVV10 single points on the same structures for 1099 steps of smaller fragments without spin. Its barriers differed from our DFT code's by a mean 0.004 eV (0.6% of their mean size), and by at most 0.03."], "outcome": "The top is a saddle that was converged on DFT's forces, with a negative curvature along its mode. DFT relaxations from its two sides gave the structures before and after it. Those could stop at 0.05 eV/Å, so either may be a shelf and no true minimum.", "top_above_the_reactants_eV": {"rev-vdW-DF2": 1.29, "r²SCAN+rVV10": 1.34, "optB88-vdW": 1.27, "RPBE": 1.34, "range": "0.07 eV, 5% of their mean size (0.07 eV without RPBE)"}, "reaction_energy_eV": {"rev-vdW-DF2": -0.11, "r²SCAN+rVV10": -0.16, "optB88-vdW": -0.18, "RPBE": -0.17, "range": "0.07 eV, 45% of their mean size (0.07 eV without RPBE)", "signs": "agree"}, "rates": {"about": "By transition-state theory, at kT/h over the highest in free energy of the top and the two sides, with no tunnelling, diffusion or count of equivalent paths. Where two fragments meet, a constant is per site, and is to be multiplied by both coverages. The adsorbate's atoms vibrate harmonically on a rigid slab, with imaginary modes and those under 50 cm⁻¹ raised to that, which understates the entropy of what is loosely bound.", "°C": [200, 300, 400], "forward": {"rev-vdW-DF2_zero_point_change_to_the_top_eV": -0.19, "rev-vdW-DF2_prefactor_over_the_top_at_300_°C_per_s": "5.1e+12", "log10_rate_constant_per_s": {"rev-vdW-DF2": [1.0, 3.1, 4.6], "r²SCAN+rVV10": [0.4, 2.6, 4.1], "optB88-vdW": [1.2, 3.3, 4.7], "RPBE": [0.4, 2.6, 4.1], "range": [0.8, 0.7, 0.6], "range_without_RPBE": [0.8, 0.7, 0.6]}}, "backward": {"rev-vdW-DF2_zero_point_change_to_the_top_eV": 0.0, "rev-vdW-DF2_prefactor_over_the_top_at_300_°C_per_s": "2.7e+11", "log10_rate_constant_per_s": {"rev-vdW-DF2": [-3.4, -0.9, 0.9], "r²SCAN+rVV10": [-4.5, -1.7, 0.2], "optB88-vdW": [-3.9, -1.2, 0.6], "RPBE": [-4.6, -1.9, 0.0], "range": [1.2, 1.0, 0.9], "range_without_RPBE": [1.1, 0.8, 0.7]}}}, "in_rev-vdW-DF2": {"apart": {"CNH2*": "C to 2 Ir", "CNH*": "C to 1 Ir", "H*": "H to 1 Ir"}, "along_the_path": {"before": {"eV_against_the_top_on_the_structures_mesh": -0.31, "parting_N2–H4_Å": 1.02, "bonded": "C to 1 Ir"}, "top": {"eV_against_the_top_on_the_structures_mesh": 0.0, "parting_N2–H4_Å": 1.23, "bonded": "C to 1 Ir"}, "after": {"eV_against_the_top_on_the_structures_mesh": -1.47, "parting_N2–H4_Å": 3.93, "bonded": "C to 1 Ir; H to 1 Ir"}}, "at_the_top": {"bonds_to_the_slab_Å": {"C1–Ir(s)": [1.86]}, "own_bonds_Å": {"C1–N2": 1.28, "N2–H3": 1.02, "N2–H4": 1.23}, "bader_charge_e": -0.16, "bader_charges_e": {"C1": 0.4, "N2": -1.25, "H3": 0.43, "H4": 0.26}, "work_function_eV": {"clean": 5.22, "with_it": 4.49}, "d_band_centre_of_the_bonded_atoms_when_clean_eV": -1.69, "largest_move_of_a_slab_atom_Å": 0.22, "wavenumbers_cm-1": "947i 107 237 379 420 434 525 802 1033 1359 1570 3449", "structure_Å": "C1 0.00 0.00 1.66; N2 -0.90 0.64 2.30; H3 -0.99 0.70 3.32; H4 -1.72 1.22 1.60; Ir(s) 0.64 -0.45 -0.03"}}, "run_times": ["a search for a fragment's poses with the learned potential PET-MAD (68 atoms): 74 s on 16 vCPUs (AMD EPYC).", "a search for a step's saddles with the learned potential PET-MAD (68 atoms): 799 s on 16 vCPUs (Intel Xeon).", "rev-vdW-DF2 search for a saddle and its ends in our DFT code, with the learned potential PET-MAD choosing the steps, 2 runs (68 atoms): 304 to 467 s each on 16 vCPUs (AMD EPYC).", "rev-vdW-DF2 relaxation of a slab in our DFT code (64 atoms): 18 s on 16 vCPUs (AMD EPYC).", "rev-vdW-DF2 single point on a slab in our DFT code, with a search for lower electronic states, 3 runs (64 to 68 atoms): 18 to 173 s each on 16 vCPUs (AMD EPYC).", "r²SCAN+rVV10 single point on a slab in our DFT code, with a search for lower electronic states, 2 runs (64 to 68 atoms): 67 to 114 s each on 16 vCPUs (AMD EPYC).", "optB88-vdW single point on a slab in our DFT code, with a search for lower electronic states, 2 runs (64 to 68 atoms): 24 to 87 s each on 16 vCPUs (AMD EPYC, Intel Xeon).", "RPBE single point on a slab in our DFT code, with a search for lower electronic states, 2 runs (64 to 68 atoms): 18 to 74 s each on 16 vCPUs (AMD EPYC, Intel Xeon).", "searches for saddles and their ends with a learned potential, and not DFT (68 atoms): 17 s on one shared H100.", "rev-vdW-DF2 force constants of an adsorbate by finite differences in our DFT code (68 atoms): 307 s on 16 vCPUs (Intel Xeon)."]}